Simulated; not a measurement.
{"formula": "Au8InGe2", "space_group": "C2/m", "property": "electric field gradients and quadrupole couplings", "method": {"name": "r²SCAN", "program": "dft", "known_error": "These runs use's own PAW data, which differ from the ground state's."}, "notes": ["The gradients are for atoms at rest. Vzz is the tensor's principal value of largest size. A coupling is the size of eQVzz/h, for the isotope's tabulated quadrupole moment Q (Stone, IAEA, INDC(NDS)-0833, 2021). A site's number counts its element's sites in the structure's order.", "Spin–orbit coupling is left out, which can move the gradients at and beside Au and In. In our tests it moved some heavy elements' by next to nothing, and Bi's in Bi₂Se₃ by over half."], "caution": "Some of these results are doubtful; see the notes after them.", "values": {"sites": {"Au1": {"Vzz_1e21_V_per_m2": 5.0, "asymmetry": 0.42, "Vzz_axis": "along b", "isotope": "197Au", "quadrupole_coupling_size_MHz": 66.1, "highest_NQR_line_MHz": 34.0}, "Au2": {"Vzz_1e21_V_per_m2": -4.3, "asymmetry": 0.96, "Vzz_axis": "towards a neighbouring Au", "isotope": "197Au", "quadrupole_coupling_size_MHz": 56.9, "highest_NQR_line_MHz": 32.5}, "Au3": {"Vzz_1e21_V_per_m2": -12.3, "asymmetry": 0.04, "Vzz_axis": "at 27° to its shortest bond (to Ge)", "isotope": "197Au", "quadrupole_coupling_size_MHz": 163, "highest_NQR_line_MHz": 81.3}, "Au4": {"Vzz_1e21_V_per_m2": -12.5, "asymmetry": 0.13, "Vzz_axis": "towards a neighbouring Au", "isotope": "197Au", "quadrupole_coupling_size_MHz": 165, "highest_NQR_line_MHz": 82.7}, "In": {"Vzz_1e21_V_per_m2": -10.7, "asymmetry": 0.34, "isotope": "115In", "quadrupole_coupling_size_MHz": 201, "highest_NQR_line_MHz": 33.1}, "Ge": {"Vzz_1e21_V_per_m2": -2.98, "asymmetry": 0.43, "isotope": "73Ge", "quadrupole_coupling_size_MHz": 14.1, "highest_NQR_line_MHz": 2.32}}}, "structure": {"cell": {"a": 18.298, "b": 3.467, "c": 6.751, "beta": 109.69}, "sites": [["Au", "4i", 0.0867, 0, 0.4222], ["Au", "4i", 0.1892, 0, 0.8695], ["Au", "4i", 0.3541, 0, 0.8462], ["Au", "4i", 0.4516, 0, 0.2762], ["In", "2a", 0, 0, 0], ["Ge", "4i", 0.2946, 0, 0.4114]], "relaxed_in": "r²SCAN", "starting_structure": "a calculated one from the Alexandria database"}, "ground_state": {"method": "r²SCAN", "program": "dft", "energy_above_hull_meV_per_atom": 94, "magnetic_order": "none"}, "notes_on_the_results": {"notes": ["At Au1, a coarser mesh of k-points changes the gradient by 9%.", "At Au2, a coarser mesh of k-points changes the gradient by 5%.", "By Löwdin's projections in the DFT code, Au1's d orbitals hold 9.68 electrons, and dxy + dx²−y² − (dxz + dyz)/2 − dz² is 0.00, with z along the axis of Vzz; Au3's d orbitals hold 9.72 electrons, and dxy + dx²−y² − (dxz + dyz)/2 − dz² is +0.02, with z along the axis of Vzz; Au4's d orbitals hold 9.74 electrons, and dxy + dx²−y² − (dxz + dyz)/2 − dz² is −0.01, with z along the axis of Vzz. These counts move charge from anions to cations, so they compare only between sites with like neighbours, and to about 0.03 electron. A positive imbalance makes Vzz more positive, but uneven p orbitals, which aren't counted, often outweigh it.", "The gradient at Au1, Au2, Au3 and Au4 is less sure than the known error says. Those of linear gold(I) were 11 to 38% too small, and those of square-planar gold(III) up to 1.9 mm/s off, most of all where the measured one is near zero.", "At In and Ge, a coarser mesh of k-points may change the gradient by up to a quarter, or by 0.04 × 10²¹ V/m² where it is small.", "Where the asymmetry is near 1, Vzz's sign and axis say little.", "The remaining notes are on the crystal's structure and ground state.", "Started from a learned potential's guess instead, DFT relaxes the crystal into another form, with space group C2/m and 20.03 Å³ per atom, which is 17 meV per atom lower, and which the energy above the hull doesn't count."]}, "run_times": {"this_property": ["r²SCAN single point with electric field gradients (11 atoms, 864 k-points): 25 s on 16 vCPUs (Intel Xeon).", "r²SCAN single point with electric field gradients on a coarser k-mesh as a check (11 atoms, 480 k-points): 54 s on 4 vCPUs (Intel Xeon).", "r²SCAN single point (11 atoms, 480 k-points): 26 s on 16 vCPUs (Intel Xeon).", "Together these used 17 vCPU-minutes."]}}